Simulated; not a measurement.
{"formula": "Cd5TeS4", "space_group": "I-4m2", "property": "quasiparticle band gap", "method": {"name": "G₀W₀ from r²SCAN, without phonons or spin–orbit coupling, but for the values that name the coupling", "program": "dft", "known_error": "In our tests on 16 semiconductors with heavy atoms, none an oxide, G₀W₀ from r²SCAN missed the measured band gap by 0.2 eV on average without spin–orbit coupling, and by 0.13 with it."}, "notes": ["For the gap with spin–orbit coupling, each band edge is moved as the coupling moves it in r²SCAN.", "The DFT code gives the quasiparticle levels, and our own scripts extrapolate them in plane waves and k-points and interpolate them onto a denser mesh of k-points.", "Coordinates of k are in the reciprocal axes of the conventional cell."], "caution": "Some of these results are doubtful; see the notes after them.", "values": {"band_gap_eV": 1.7, "gap_type": "indirect, but nearly direct", "valence_top_at": "zone-boundary point k = (0.5, 0, 0.5)", "conduction_bottom_at": "Γ", "least_direct_gap_eV": 1.72, "least_direct_gap_at": "Γ", "numerical_error_eV": 0.08, "quasiparticle_weight_at_valence_top": 0.77, "quasiparticle_weight_at_conduction_bottom": 0.8, "gap_between_the_same_states_in_r²SCAN_eV": 0.95, "gap_between_the_same_states_with_bare_exchange_eV": 6.4, "band_gap_with_spin_orbit_eV": 1.53, "gap_type_with_spin_orbit": "direct", "valence_top_with_spin_orbit_at": "Γ", "least_direct_gap_with_spin_orbit_eV": 1.53}, "measured": ["Measured on CdS0.8Te0.2 (alloy, wurtzite, P63mc): optical gap 2.0 eV (film, direct allowed transition, optical transmission)."], "structure": {"cell": {"a": 4.256, "c": 29.538}, "sites": [["Cd", "2a", 0, 0, 0], ["Cd", "4e", 0, 0, 0.1896], ["Cd", "4e", 0, 0, 0.4056], ["Te", "2c", 0, 0.5, 0.25], ["S", "4f", 0, 0.5, 0.0472], ["S", "4f", 0, 0.5, 0.6418]], "relaxed_in": "r²SCAN+rVV10", "starting_structure": "a calculated one from the Materials Project"}, "ground_state": {"method": "r²SCAN+rVV10", "program": "dft", "energy_above_hull_meV_per_atom": 23, "band_gap_eV": 0.9, "band_gap_with_spin_orbit_eV": 0.75, "magnetic_order": "none"}, "notes_on_the_results": {"notes": ["G₀W₀ starts from r²SCAN without rVV10, whose gap on this structure is 0.95 eV.", "Other k-points, in another valley or along a flat band, lie so near an edge in energy that whether the gap is direct is too close to tell. Taken at face value, the valence band is 0.02 eV lower at Γ than at the zone-boundary point k = (0.5, 0, 0.5).", "On 49 k-points, with the screening and the empty bands cut off at 100 eV, G₀W₀'s gap is an unconverged 1.58 eV. Extrapolating the mesh, from 25 and 49 points, changes that by +0.06 eV. Extrapolating the basis, by runs with harder PAW files and cutoffs of up to 260 eV on a coarser mesh, and by a remainder that is fitted to higher cutoffs in small cells, changes it by +0.06 eV. An edge lies between the mesh's points, where the correction is interpolated. The numerical error is about ±0.08 eV, mostly from the k-mesh.", "The remaining notes are on the crystal's structure and ground state.", "Learned potentials relaxed some other structures of this formula and put them higher, and DFT didn't calculate them, so one may still be lower."]}, "run_times": {"this_property": ["G₀W₀@r²SCAN quasiparticle energies with their ground state, 4 runs (10 atoms): from 23 s (2×2×2 k-mesh, 677 bands, 100 eV screening cutoff) to 77 s (2×2×2 k-mesh, 1,357 bands, 165 eV screening cutoff) on 4 vCPUs (AMD EPYC), summing to 3.5 min.", "G₀W₀@r²SCAN quasiparticle energies with their ground state, 2 runs (10 atoms): 68 s (49 k-points, 677 bands, 100 eV screening cutoff) and 1.7 min (2×2×2 k-mesh, 2,617 bands, 260 eV screening cutoff) on 16 vCPUs (AMD EPYC).", "r²SCAN+rVV10 single point with band energies (10 atoms, 100 k-points, bands at 14 k-points): 22 s on 4 vCPUs (AMD EPYC).", "r²SCAN single point, 2 runs (10 atoms): 16 s (49 k-points) and 19 s (144 k-points) on 4 vCPUs.", "r²SCAN single point with band energies, 2 runs (10 atoms, 100 k-points): 25 s (bands at 16 k-points) and 37 s (bands at 75 k-points) on 4 vCPUs (AMD EPYC).", "r²SCAN+SOC single point with band energies (10 atoms, 81 k-points, with a search for the band edges over many further k-points): 21 s on 16 vCPUs (AMD EPYC).", "Together these used 73 vCPU-minutes."]}}